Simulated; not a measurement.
{"formula": "In2AlAs3", "space_group": "I-4m2", "property": "spin–orbit splittings at the band edges", "method": {"name": "r²SCAN with spin–orbit coupling", "program": "dft", "known_error": "In our tests on 11 semiconductors with no atom heavier than tellurium, r²SCAN's split-off energies were typically 5% under the measured ones (in Carrier and Wei, arXiv:cond-mat/0403409), while its gaps are usually too narrow, and its spin splittings have had only one test against measurement (Sakano et al., arXiv:1205.3005)."}, "notes": ["The bands, and so the gap, were made self-consistent with spin–orbit coupling, with no atom moved."], "caution": "The crystal's structure or ground state is in some doubt; see the notes after the results.", "structure": {"cell": {"a": 4.196, "c": 17.836}, "sites": [["In", "4e", 0, 0, 0.3374], ["Al", "2a", 0, 0, 0], ["As", "2c", 0, 0.5, 0.25], ["As", "4f", 0, 0.5, 0.5742]], "relaxed_in": "r²SCAN+rVV10", "starting_structure": "a calculated one, made by putting other elements into a structure from the Materials Project or the Crystallography Open Database and relaxing it with the learned potential PET-OMat"}, "values": {"r²SCAN_gap_without_the_coupling_eV": 0.85, "r²SCAN_gap_with_the_coupling_eV": 0.75, "valence_top_at": "Γ", "conduction_bottom_at": "Γ", "valence_split_off_energy_eV": 0.33, "valence_spin_splitting_meV": 0, "valence_spin_splitting_coefficient_α_eV_Å": "under 0.05", "conduction_spin_splitting_meV": 0, "conduction_spin_splitting_coefficient_α_eV_Å": "under 0.05"}, "ground_state": {"method": "r²SCAN+rVV10", "program": "dft", "energy_above_hull_meV_per_atom": 13, "magnetic_order": "none"}, "notes_on_the_results": {"notes": ["Without the coupling, the valence edge at Γ has three levels within 212 meV. With it, the second pair of levels there lies 104 meV lower than the first, and the third 432 meV lower. That fits one threefold level which the crystal field has split, with a split-off energy of 329 meV, though the levels' orbitals weren't examined.", "Without the coupling, the conduction edge isn't a threefold level that lies clear of the other bands, so it gets no split-off energy.", "Spins at the valence edge: the band's two branches lie within 1 meV of each other. Near Γ they have no splitting that is linear in k, or one with a coefficient under 0.05 eV Å.", "Spins at the conduction edge: the band's two branches lie within 1 meV of each other. Near Γ they have no splitting that is linear in k, or one with a coefficient under 0.05 eV Å.", "The remaining notes are on the crystal's structure and ground state.", "At its size, the gap in r²SCAN+rVV10 is typically 20 to 40% too narrow, by our tests, and can be under half the real one."]}, "run_times": {"this_property": ["r²SCAN single point, 2 runs (6 atoms): 4 s (64 k-points) and 9 s (243 k-points) on 4 vCPUs (Intel Xeon).", "r²SCAN single point with band energies, 2 runs (6 atoms, 144 k-points): 6 s (bands at 3 k-points) and 19 s (bands at 87 k-points) on 4 vCPUs (Intel Xeon).", "r²SCAN+SOC single point with band energies (6 atoms, 100 k-points, with a search for the band edges): 30 s on 16 vCPUs (AMD EPYC).", "Together these used 11 vCPU-minutes."]}}